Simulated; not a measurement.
{"material": "amorphous Sr₀.₇Sc₀.₃O₁.₁₅ on 4H-SiC", "family": "amorphous insulators on GaN and silicon carbide", "design": {"channel": "4H-SiC", "host": "Sr", "guest": "Sc", "share": 0.3, "nitrogen": 0}, "what": "one periodic stack of amorphous Sr₀.₇Sc₀.₃O₁.₁₅ and 4H-SiC(0001), with two interfaces", "formula": "Sc14Sr32C120H24O65Si120", "method": "Quenched from the melt with the learned potential PET-MAD, and partly relaxed in r²SCAN with the channel's inner planes held. The barriers use this stack's line-up, HSE06 edges for the channel, and dielectric-dependent PBE0 edges for the vibrating glass. The channel is two mirrored halves, whose backs are capped with hydrogen and face each other across a gap.", "check_against_measurements": {"summary": "Barriers for holes were compared with 18 photoemission values from three groups, mostly of simple oxides on GaN. A change of insulator within one group's values was 0.63 eV off, against 1.03 eV for predicting no change, but among the metal oxides alone it was hardly better than predicting no change. Barriers for electrons failed the same check (1.6 eV off, no better than no change), and oxynitrides, the interface's own dipole and the other properties are unchecked.", "properties": {"barrier for holes": {"bar": "missed, with an error in a change of 0.63 eV, where 0.5 was allowed and predicting no change gives 1.03", "least_change_taken_as_resolved": "0.65 eV"}}, "failed": {"barrier for electrons": "an error in a change of 1.63 eV, against a bar of 0.50 and 1.60 for predicting no change"}}, "known_limit": "Against 12 measured cases on GaN and SiC, ten of this method's conduction edges were within about 0.8 eV, as often high as low. MgO's was about 3 eV too low, and that of an oxide of Al and Ti 1.5 eV too high. So a change in the barrier for electrons between insulators was no better than predicting none.", "caveats": ["By our own rule, a cell is partly crystallised if its cations' strongest Bragg peak is over half a perfect crystal's. Glassy ones have 0.15 to 0.4 of it, and some lie between.", "The hybrid's gaps of these glasses can miss those of real films by about 2 eV either way. Silica's is 9.9 eV against a measured 8.9 (Afanas'ev and Stesmans, 2000), and MgO's barriers on GaN are 2.3 eV for holes and 0.1 for electrons, against a measured 1.2 and 2.8 (Supardan and colleagues, 2019)."], "quench_ps": 13.8, "partly_crystallised": false, "strongest_bragg_peak_of_the_cations": 0.349, "barriers_ev": {"electrons": -0.849, "holes": 2.516}, "r2scan_gap_at_one_k_point_ev": 1.739, "largest_force_left_ev_angstrom": 0.159, "structure_from_learned_potential": {"lattice_angstrom": [[9.228, 5.328, 0.0], [-9.228, 5.328, 0.0], [0.0, 0.0, 49.652]], "sites_fractional": [["Si", 0.9964, 0.4982, 0.5524], ["Si", 0.1713, 0.8357, 0.5541], ["Si", 0.0004, 0.0, 0.5533], ["Si", 0.1617, 0.3374, 0.5534], ["Si", 0.3345, 0.6649, 0.5408], ["Si", 0.3321, 0.1637, 0.554], ["Si", 0.4945, 0.4938, 0.5524], ["Si", 0.6638, 0.8242, 0.5515], ["Si", 0.499, 0.9931, 0.5522], ["Si", 0.6628, 0.33, 0.5543], ["Si", 0.8376, 0.6667, 0.5532], ["Si", 0.8302, 0.1668, 0.5531], ["C", 0.1668, 0.6667, 0.5393], ["C", 0.3341, 0.9987, 0.5398], ["C", 0.1659, 0.1688, 0.541], ["C", 0.3309, 0.4961, 0.538], ["C", 0.5028, 0.8311, 0.5376], ["C", 0.4975, 0.3297, 0.54], ["C", 0.666, 0.6607, 0.5396], ["C", 0.831, 0.9975, 0.5404], ["C", 0.6641, 0.1641, 0.54], ["C", 0.8308, 0.4977, 0.5399], ["C", 0.0039, 0.8348, 0.5403], ["C", 0.9958, 0.3318, 0.5394], ["Si", 0.1651, 0.667, 0.5004], ["Si", 0.3332, 0.0006, 0.5018], ["Si", 0.1663, 0.1668, 0.5023], ["Si", 0.3328, 0.4977, 0.5], ["Si", 0.5019, 0.8345, 0.4998], ["Si", 0.5, 0.3324, 0.502], ["Si", 0.6672, 0.6653, 0.5016], ["Si", 0.8335, 0.9999, 0.5019], ["Si", 0.6663, 0.1671, 0.5019], ["Si", 0.8319, 0.4988, 0.5019], ["Si", 0.001, 0.8343, 0.502], ["Si", 0.9983, 0.3322, 0.5016], ["C", 0.1667, 0.5, 0.4886], ["C", 0.3333, 0.8333, 0.4886], ["C", 0.1667, 1.0, 0.4886], ["C", 0.3333, 0.3333, 0.4886], ["C", 0.5, 0.6667, 0.4886], ["C", 0.5, 0.1667, 0.4886], ["C", 0.6667, 0.5, 0.4886], ["C", 0.8333, 0.8333, 0.4886], ["C", 0.6667, 1.0, 0.4886], ["C", 0.8333, 0.3333, 0.4886], ["C", 0.0, 0.6667, 0.4886], ["C", 0.0, 0.1667, 0.4886], ["Si", 0.1667, 0.5, 0.4505], ["Si", 0.3333, 0.8333, 0.4505], ["Si", 0.1667, 1.0, 0.4505], ["Si", 0.3333, 0.3333, 0.4505], ["Si", 0.5, 0.6667, 0.4505], ["Si", 0.5, 0.1667, 0.4505], ["Si", 0.6667, 0.5, 0.4505], ["Si", 0.8333, 0.8333, 0.4505], ["Si", 0.6667, 1.0, 0.4505], ["Si", 0.8333, 0.3333, 0.4505], ["Si", 0.0, 0.6667, 0.4505], ["Si", 0.0, 0.1667, 0.4505], ["C", 0.1667, 0.6667, 0.4378], ["C", 0.3333, 0.0, 0.4378], ["C", 0.1667, 0.1667, 0.4378], ["C", 0.3333, 0.5, 0.4378], ["C", 0.5, 0.8333, 0.4378], ["C", 0.5, 0.3333, 0.4378], ["C", 0.6667, 0.6667, 0.4378], ["C", 0.8333, 0.0, 0.4378], ["C", 0.6667, 0.1667, 0.4378], ["C", 0.8333, 0.5, 0.4378], ["C", 0.0, 0.8333, 0.4378], ["C", 0.0, 0.3333, 0.4378], ["Si", 0.1667, 0.6667, 0.3998], ["Si", 0.3333, 0.0, 0.3998], ["Si", 0.1667, 0.1667, 0.3998], ["Si", 0.3333, 0.5, 0.3998], ["Si", 0.5, 0.8333, 0.3998], ["Si", 0.5, 0.3333, 0.3998], ["Si", 0.6667, 0.6667, 0.3998], ["Si", 0.8333, 0.0, 0.3998], ["Si", 0.6667, 0.1667, 0.3998], ["Si", 0.8333, 0.5, 0.3998], ["Si", 0.0, 0.8333, 0.3998], ["Si", 0.0, 0.3333, 0.3998], ["C", 1.0, 0.5, 0.3872], ["C", 0.1667, 0.8333, 0.3872], ["C", 0.0, 0.0, 0.3872], ["C", 0.1667, 0.3333, 0.3872], ["C", 0.3333, 0.6667, 0.3872], ["C", 0.3333, 0.1667, 0.3872], ["C", 0.5, 0.5, 0.3872], ["C", 0.6667, 0.8333, 0.3872], ["C", 0.5, 1.0, 0.3872], ["C", 0.6667, 0.3333, 0.3872], ["C", 0.8333, 0.6667, 0.3872], ["C", 0.8333, 0.1667, 0.3872], ["Si", 1.0, 0.5, 0.3491], ["Si", 0.1667, 0.8333, 0.3491], ["Si", 0.0, 0.0, 0.3491], ["Si", 0.1667, 0.3333, 0.3491], ["Si", 0.3333, 0.6667, 0.3491], ["Si", 0.3333, 0.1667, 0.3491], ["Si", 0.5, 0.5, 0.3491], ["Si", 0.6667, 0.8333, 0.3491], ["Si", 0.5, 1.0, 0.3491], ["Si", 0.6667, 0.3333, 0.3491], ["Si", 0.8333, 0.6667, 0.3491], ["Si", 0.8333, 0.1667, 0.3491], ["C", 0.1667, 0.6667, 0.3364], ["C", 0.3333, 0.0, 0.3364], ["C", 0.1667, 0.1667, 0.3364], ["C", 0.3333, 0.5, 0.3364], ["C", 0.5, 0.8333, 0.3364], ["C", 0.5, 0.3333, 0.3364], ["C", 0.6667, 0.6667, 0.3364], ["C", 0.8333, 0.0, 0.3364], ["C", 0.6667, 0.1667, 0.3364], ["C", 0.8333, 0.5, 0.3364], ["C", 0.0, 0.8333, 0.3364], ["C", 0.0, 0.3333, 0.3364], ["H", 0.1667, 0.6667, 0.3148], ["H", 0.3333, 0.0, 0.3148], ["H", 0.1667, 0.1667, 0.3148], ["H", 0.3333, 0.5, 0.3148], ["H", 0.5, 0.8333, 0.3148], ["H", 0.5, 0.3333, 0.3148], ["H", 0.6667, 0.6667, 0.3148], ["H", 0.8333, 0.0, 0.3148], ["H", 0.6667, 0.1667, 0.3148], ["H", 0.8333, 0.5, 0.3148], ["H", 0.0, 0.8333, 0.3148], ["H", 0.0, 0.3333, 0.3148], ["Si", 0.0048, 0.5032, 0.9982], ["Si", 0.1684, 0.8373, 0.9986], ["Si", 0.9965, 0.0067, 0.9992], ["Si", 0.168, 0.3383, 0.0001], ["Si", 0.3382, 0.6678, 0.9976], ["Si", 0.3295, 0.1689, 0.0001], ["Si", 0.5009, 0.4998, 0.0005], ["Si", 0.6685, 0.84, 0.0006], ["Si", 0.4988, 0.0017, 1.0], ["Si", 0.6674, 0.3357, 0.0011], ["Si", 0.8388, 0.6686, 0.9988], ["Si", 0.8306, 0.169, 0.0006], ["C", 0.1703, 0.6699, 0.0113], ["C", 0.3331, 0.0032, 0.0124], ["C", 0.165, 0.1694, 0.0126], ["C", 0.3354, 0.5023, 0.0125], ["C", 0.4999, 0.8356, 0.0122], ["C", 0.4989, 0.3334, 0.013], ["C", 0.6699, 0.6697, 0.0117], ["C", 0.8328, 0.0038, 0.0134], ["C", 0.6648, 0.1679, 0.0132], ["C", 0.8367, 0.5025, 0.012], ["C", 0.0008, 0.8384, 0.0113], ["C", 0.0002, 0.3359, 0.0125], ["Si", 0.1675, 0.6671, 0.0498], ["Si", 0.3331, 0.0003, 0.0505], ["Si", 0.1662, 0.1669, 0.0506], ["Si", 0.3335, 0.5007, 0.0505], ["Si", 0.4994, 0.8334, 0.0504], ["Si", 0.4995, 0.3331, 0.0509], ["Si", 0.6675, 0.6673, 0.0503], ["Si", 0.8334, 0.0006, 0.051], ["Si", 0.6662, 0.1666, 0.0509], ["Si", 0.8345, 0.5008, 0.0504], ["Si", 0.0, 0.8342, 0.05], ["Si", 0.0002, 0.3342, 0.0505], ["C", 0.1667, 0.5, 0.0633], ["C", 0.3333, 0.8333, 0.0633], ["C", 0.1667, 1.0, 0.0633], ["C", 0.3333, 0.3333, 0.0633], ["C", 0.5, 0.6667, 0.0633], ["C", 0.5, 0.1667, 0.0633], ["C", 0.6667, 0.5, 0.0633], ["C", 0.8333, 0.8333, 0.0633], ["C", 0.6667, 1.0, 0.0633], ["C", 0.8333, 0.3333, 0.0633], ["C", 0.0, 0.6667, 0.0633], ["C", 0.0, 0.1667, 0.0633], ["Si", 0.1667, 0.5, 0.1014], ["Si", 0.3333, 0.8333, 0.1014], ["Si", 0.1667, 1.0, 0.1014], ["Si", 0.3333, 0.3333, 0.1014], ["Si", 0.5, 0.6667, 0.1014], ["Si", 0.5, 0.1667, 0.1014], ["Si", 0.6667, 0.5, 0.1014], ["Si", 0.8333, 0.8333, 0.1014], ["Si", 0.6667, 1.0, 0.1014], ["Si", 0.8333, 0.3333, 0.1014], ["Si", 0.0, 0.6667, 0.1014], ["Si", 0.0, 0.1667, 0.1014], ["C", 0.1667, 0.6667, 0.1141], ["C", 0.3333, 0.0, 0.1141], ["C", 0.1667, 0.1667, 0.1141], ["C", 0.3333, 0.5, 0.1141], ["C", 0.5, 0.8333, 0.1141], ["C", 0.5, 0.3333, 0.1141], ["C", 0.6667, 0.6667, 0.1141], ["C", 0.8333, 0.0, 0.1141], ["C", 0.6667, 0.1667, 0.1141], ["C", 0.8333, 0.5, 0.1141], ["C", 0.0, 0.8333, 0.1141], ["C", 0.0, 0.3333, 0.1141], ["Si", 0.1667, 0.6667, 0.1521], ["Si", 0.3333, 0.0, 0.1521], ["Si", 0.1667, 0.1667, 0.1521], ["Si", 0.3333, 0.5, 0.1521], ["Si", 0.5, 0.8333, 0.1521], ["Si", 0.5, 0.3333, 0.1521], ["Si", 0.6667, 0.6667, 0.1521], ["Si", 0.8333, 0.0, 0.1521], ["Si", 0.6667, 0.1667, 0.1521], ["Si", 0.8333, 0.5, 0.1521], ["Si", 0.0, 0.8333, 0.1521], ["Si", 0.0, 0.3333, 0.1521], ["C", 1.0, 0.5, 0.1647], ["C", 0.1667, 0.8333, 0.1647], ["C", 0.0, 0.0, 0.1647], ["C", 0.1667, 0.3333, 0.1647], ["C", 0.3333, 0.6667, 0.1647], ["C", 0.3333, 0.1667, 0.1647], ["C", 0.5, 0.5, 0.1647], ["C", 0.6667, 0.8333, 0.1647], ["C", 0.5, 1.0, 0.1647], ["C", 0.6667, 0.3333, 0.1647], ["C", 0.8333, 0.6667, 0.1647], ["C", 0.8333, 0.1667, 0.1647], ["Si", 1.0, 0.5, 0.2028], ["Si", 0.1667, 0.8333, 0.2028], ["Si", 0.0, 0.0, 0.2028], ["Si", 0.1667, 0.3333, 0.2028], ["Si", 0.3333, 0.6667, 0.2028], ["Si", 0.3333, 0.1667, 0.2028], ["Si", 0.5, 0.5, 0.2028], ["Si", 0.6667, 0.8333, 0.2028], ["Si", 0.5, 1.0, 0.2028], ["Si", 0.6667, 0.3333, 0.2028], ["Si", 0.8333, 0.6667, 0.2028], ["Si", 0.8333, 0.1667, 0.2028], ["C", 0.1667, 0.6667, 0.2155], ["C", 0.3333, 0.0, 0.2155], ["C", 0.1667, 0.1667, 0.2155], ["C", 0.3333, 0.5, 0.2155], ["C", 0.5, 0.8333, 0.2155], ["C", 0.5, 0.3333, 0.2155], ["C", 0.6667, 0.6667, 0.2155], ["C", 0.8333, 0.0, 0.2155], ["C", 0.6667, 0.1667, 0.2155], ["C", 0.8333, 0.5, 0.2155], ["C", 0.0, 0.8333, 0.2155], ["C", 0.0, 0.3333, 0.2155], ["H", 0.1667, 0.6667, 0.2371], ["H", 0.3333, 0.0, 0.2371], ["H", 0.1667, 0.1667, 0.2371], ["H", 0.3333, 0.5, 0.2371], ["H", 0.5, 0.8333, 0.2371], ["H", 0.5, 0.3333, 0.2371], ["H", 0.6667, 0.6667, 0.2371], ["H", 0.8333, 0.0, 0.2371], ["H", 0.6667, 0.1667, 0.2371], ["H", 0.8333, 0.5, 0.2371], ["H", 0.0, 0.8333, 0.2371], ["H", 0.0, 0.3333, 0.2371], ["O", 0.0014, 0.9332, 0.7268], ["O", 0.823, 0.1647, 0.9679], ["Sc", 0.5759, 0.4495, 0.6719], ["Sr", 0.9198, 0.2564, 0.8092], ["Sr", 0.6523, 0.605, 0.6134], ["O", 0.3315, 0.5314, 0.757], ["Sr", 0.473, 0.3981, 0.7367], ["O", 0.9892, 0.0286, 0.9663], ["Sr", 0.2463, 0.5999, 0.8504], ["Sc", 0.4949, 0.1758, 0.9494], ["Sc", 0.8339, 0.3666, 0.7402], ["Sr", 0.2739, 0.2966, 0.6162], ["O", 0.6068, 0.9683, 0.883], ["O", 0.4501, 0.4977, 0.6492], ["O", 0.3391, 0.1389, 0.7716], ["O", 0.143, 0.5804, 0.646], ["O", 0.8615, 0.5728, 0.7262], ["Sc", 0.2636, 0.7655, 0.6671], ["O", 0.694, 0.7295, 0.756], ["O", 0.4841, 0.951, 0.7829], ["O", 0.0101, 0.505, 0.9654], ["O", 0.5093, 0.4984, 0.9675], ["O", 0.3425, 0.6806, 0.6927], ["O", 0.7684, 0.9854, 0.8046], ["Sr", 0.5127, 0.6454, 0.7926], ["O", 0.5304, 0.1767, 0.9112], ["Sr", 0.2244, 0.0815, 0.6919], ["O", 0.1631, 0.7636, 0.8454], ["O", 0.991, 0.9982, 0.5869], ["O", 0.606, 0.5917, 0.7006], ["O", 0.9679, 0.4202, 0.771], ["O", 0.6607, 0.3309, 0.968], ["O", 0.7125, 0.8924, 0.7067], ["O", 0.0501, 0.3151, 0.8535], ["Sc", 0.0193, 0.7272, 0.8736], ["O", 0.8789, 0.2508, 0.9164], ["O", 0.2122, 0.2521, 0.7279], ["Sc", 0.0499, 0.3736, 0.8918], ["O", 0.6577, 0.3217, 0.587], ["O", 0.8289, 0.1654, 0.5865], ["O", 0.8384, 0.6632, 0.9652], ["O", 0.9212, 0.8482, 0.8624], ["O", 0.6108, 0.6597, 0.9146], ["O", 0.1668, 0.3408, 0.9671], ["Sr", 0.8311, 0.4538, 0.9342], ["Sr", 0.5858, 0.1031, 0.6888], ["Sr", 0.6534, 0.9943, 0.9325], ["Sr", 0.7988, 0.0108, 0.7533], ["O", 0.1712, 0.8465, 0.9662], ["O", 0.351, 0.6628, 0.9652], ["Sr", 0.8263, 0.589, 0.7757], ["O", 0.4864, 0.2651, 0.6923], ["Sr", 0.4588, 0.769, 0.733], ["O", 0.1809, 0.8269, 0.5866], ["Sr", 0.6514, 0.7784, 0.8728], ["O", 0.1213, 0.2232, 0.9111], ["O", 0.6676, 0.5711, 0.8118], ["Sc", 0.501, 0.1013, 0.7551], ["Sr", 0.8654, 0.8337, 0.8151], ["O", 0.3792, 0.9611, 0.7261], ["Sr", 0.3802, 0.9845, 0.8757], ["O", 0.0148, 0.3867, 0.7165], ["Sr", 0.2185, 0.4266, 0.6793], ["Sr", 0.0191, 0.8331, 0.6183], ["O", 0.4665, 0.4849, 0.5843], ["Sr", 0.927, 0.5029, 0.6788], ["Sc", 0.5902, 0.9693, 0.8177], ["Sr", 0.9012, 0.0859, 0.6746], ["Sc", 0.9972, 0.207, 0.9459], ["Sr", 0.2462, 0.6399, 0.6013], ["O", 0.85, 0.6762, 0.5856], ["O", 0.1587, 0.8523, 0.9011], ["Sc", 0.1303, 0.3712, 0.7483], ["O", 0.0435, 0.8714, 0.7809], ["O", 0.7485, 0.506, 0.649], ["Sc", 0.6698, 0.6773, 0.9514], ["O", 0.114, 0.8071, 0.68], ["O", 0.4836, 0.7609, 0.8327], ["Sr", 0.3479, 0.4598, 0.9311], ["O", 0.3256, 0.1713, 0.9665], ["O", 0.1665, 0.3711, 0.585], ["O", 0.6953, 0.1498, 0.7354], ["O", 0.6547, 0.812, 0.5845], ["Sr", 0.1136, 0.7787, 0.7291], ["O", 0.6744, 0.8476, 0.9675], ["O", 0.4429, 0.9245, 0.6515], ["Sr", 0.7227, 0.2262, 0.8769], ["Sr", 0.2508, 0.9333, 0.8071], ["Sr", 0.1969, 0.6904, 0.9355], ["Sc", 0.781, 0.7512, 0.7199], ["Sr", 0.57, 0.7601, 0.6666], ["O", 0.664, 0.1772, 0.8291], ["Sr", 0.1348, 0.9939, 0.9361], ["O", 0.3194, 0.1205, 0.8425], ["O", 0.8085, 0.2398, 0.662], ["O", 0.1441, 0.1876, 0.6592], ["Sr", 0.5287, 0.2962, 0.8124], ["Sr", 0.4808, 0.1008, 0.6139], ["O", 0.4992, 0.0098, 0.9666], ["Sc", 0.1337, 0.0772, 0.7577], ["O", 0.0388, 0.1845, 0.7725], ["O", 0.2397, 0.5481, 0.8982], ["O", 0.6419, 0.3368, 0.7634], ["O", 0.3279, 0.1536, 0.5867], ["Sc", 0.8088, 0.9824, 0.6027], ["O", 0.01, 0.5151, 0.5844], ["O", 0.7977, 0.8947, 0.638], ["Sr", 0.1177, 0.1186, 0.8652], ["O", 0.949, 0.5151, 0.8873], ["O", 0.4953, 0.958, 0.5837], ["Sr", 0.8534, 0.3674, 0.6176]]}, "structure_after_r2scan": {"lattice_angstrom": [[9.228, 5.328, 0.0], [-9.228, 5.328, 0.0], [0.0, 0.0, 49.652]], "sites_fractional": [["Si", 0.9959, 0.4973, 0.5524], ["Si", 0.1713, 0.8347, 0.5538], ["Si", 0.9997, 0.9997, 0.553], ["Si", 0.161, 0.3366, 0.5533], ["Si", 0.3339, 0.6646, 0.5414], ["Si", 0.3314, 0.163, 0.554], ["Si", 0.4937, 0.4936, 0.5523], ["Si", 0.6628, 0.8232, 0.5515], ["Si", 0.4986, 0.9928, 0.5521], ["Si", 0.6619, 0.3297, 0.5542], ["Si", 0.8368, 0.6659, 0.553], ["Si", 0.8295, 0.1666, 0.553], ["C", 0.1657, 0.6656, 0.5392], ["C", 0.3339, 0.9985, 0.5398], ["C", 0.1655, 0.1682, 0.541], ["C", 0.3302, 0.496, 0.5381], ["C", 0.5018, 0.8304, 0.5377], ["C", 0.4967, 0.3294, 0.5401], ["C", 0.6653, 0.6601, 0.5397], ["C", 0.8302, 0.9972, 0.5405], ["C", 0.6636, 0.164, 0.5401], ["C", 0.8303, 0.497, 0.54], ["C", 0.0032, 0.8342, 0.5403], ["C", 0.9952, 0.3311, 0.5394], ["Si", 0.1653, 0.6666, 0.5004], ["Si", 0.3333, 0.0007, 0.5019], ["Si", 0.1662, 0.1667, 0.5023], ["Si", 0.3328, 0.498, 0.5], ["Si", 0.5016, 0.8341, 0.4998], ["Si", 0.5, 0.3324, 0.502], ["Si", 0.6671, 0.665, 0.5016], ["Si", 0.8332, 0.9997, 0.5019], ["Si", 0.6661, 0.1671, 0.5019], ["Si", 0.8317, 0.4985, 0.5019], ["Si", 0.0011, 0.8343, 0.502], ["Si", 0.9981, 0.332, 0.5016], ["C", 0.1667, 0.5, 0.4886], ["C", 0.3333, 0.8333, 0.4886], ["C", 0.1667, 1.0, 0.4886], ["C", 0.3333, 0.3333, 0.4886], ["C", 0.5, 0.6667, 0.4886], ["C", 0.5, 0.1667, 0.4886], ["C", 0.6667, 0.5, 0.4886], ["C", 0.8333, 0.8333, 0.4886], ["C", 0.6667, 1.0, 0.4886], ["C", 0.8333, 0.3333, 0.4886], ["C", 0.0, 0.6667, 0.4886], ["C", 0.0, 0.1667, 0.4886], ["Si", 0.1667, 0.5, 0.4505], ["Si", 0.3333, 0.8333, 0.4505], ["Si", 0.1667, 1.0, 0.4505], ["Si", 0.3333, 0.3333, 0.4505], ["Si", 0.5, 0.6667, 0.4505], ["Si", 0.5, 0.1667, 0.4505], ["Si", 0.6667, 0.5, 0.4505], ["Si", 0.8333, 0.8333, 0.4505], ["Si", 0.6667, 1.0, 0.4505], ["Si", 0.8333, 0.3333, 0.4505], ["Si", 0.0, 0.6667, 0.4505], ["Si", 0.0, 0.1667, 0.4505], ["C", 0.1667, 0.6667, 0.4378], ["C", 0.3333, 0.0, 0.4378], ["C", 0.1667, 0.1667, 0.4378], ["C", 0.3333, 0.5, 0.4378], ["C", 0.5, 0.8333, 0.4378], ["C", 0.5, 0.3333, 0.4378], ["C", 0.6667, 0.6667, 0.4378], ["C", 0.8333, 0.0, 0.4378], ["C", 0.6667, 0.1667, 0.4378], ["C", 0.8333, 0.5, 0.4378], ["C", 0.0, 0.8333, 0.4378], ["C", 0.0, 0.3333, 0.4378], ["Si", 0.1667, 0.6667, 0.3998], ["Si", 0.3333, 0.0, 0.3998], ["Si", 0.1667, 0.1667, 0.3998], ["Si", 0.3333, 0.5, 0.3998], ["Si", 0.5, 0.8333, 0.3998], ["Si", 0.5, 0.3333, 0.3998], ["Si", 0.6667, 0.6667, 0.3998], ["Si", 0.8333, 0.0, 0.3998], ["Si", 0.6667, 0.1667, 0.3998], ["Si", 0.8333, 0.5, 0.3998], ["Si", 0.0, 0.8333, 0.3998], ["Si", 0.0, 0.3333, 0.3998], ["C", 1.0, 0.5, 0.3872], ["C", 0.1667, 0.8333, 0.3872], ["C", 0.0, 0.0, 0.3872], ["C", 0.1667, 0.3333, 0.3872], ["C", 0.3333, 0.6667, 0.3872], ["C", 0.3333, 0.1667, 0.3872], ["C", 0.5, 0.5, 0.3872], ["C", 0.6667, 0.8333, 0.3872], ["C", 0.5, 1.0, 0.3872], ["C", 0.6667, 0.3333, 0.3872], ["C", 0.8333, 0.6667, 0.3872], ["C", 0.8333, 0.1667, 0.3872], ["Si", 1.0, 0.5, 0.3491], ["Si", 0.1667, 0.8333, 0.3491], ["Si", 0.0, 0.0, 0.3491], ["Si", 0.1667, 0.3333, 0.3491], ["Si", 0.3333, 0.6667, 0.3491], ["Si", 0.3333, 0.1667, 0.3491], ["Si", 0.5, 0.5, 0.3491], ["Si", 0.6667, 0.8333, 0.3491], ["Si", 0.5, 1.0, 0.3491], ["Si", 0.6667, 0.3333, 0.3491], ["Si", 0.8333, 0.6667, 0.3491], ["Si", 0.8333, 0.1667, 0.3491], ["C", 0.1667, 0.6667, 0.3364], ["C", 0.3333, 0.0, 0.3364], ["C", 0.1667, 0.1667, 0.3364], ["C", 0.3333, 0.5, 0.3364], ["C", 0.5, 0.8333, 0.3364], ["C", 0.5, 0.3333, 0.3364], ["C", 0.6667, 0.6667, 0.3364], ["C", 0.8333, 0.0, 0.3364], ["C", 0.6667, 0.1667, 0.3364], ["C", 0.8333, 0.5, 0.3364], ["C", 0.0, 0.8333, 0.3364], ["C", 0.0, 0.3333, 0.3364], ["H", 0.1667, 0.6667, 0.3148], ["H", 0.3333, 0.0, 0.3148], ["H", 0.1667, 0.1667, 0.3148], ["H", 0.3333, 0.5, 0.3148], ["H", 0.5, 0.8333, 0.3148], ["H", 0.5, 0.3333, 0.3148], ["H", 0.6667, 0.6667, 0.3148], ["H", 0.8333, 0.0, 0.3148], ["H", 0.6667, 0.1667, 0.3148], ["H", 0.8333, 0.5, 0.3148], ["H", 0.0, 0.8333, 0.3148], ["H", 0.0, 0.3333, 0.3148], ["Si", 0.005, 0.5019, 0.9986], ["Si", 0.1689, 0.8362, 0.9991], ["Si", 0.9965, 0.0051, 0.9995], ["Si", 0.1681, 0.3369, 0.0005], ["Si", 0.3387, 0.6668, 0.9981], ["Si", 0.3296, 0.1676, 0.0004], ["Si", 0.5012, 0.4988, 0.0006], ["Si", 0.6685, 0.84, 0.0006], ["Si", 0.4993, 0.0005, 0.0003], ["Si", 0.6676, 0.3348, 0.0012], ["Si", 0.8394, 0.6679, 0.9989], ["Si", 0.831, 0.1682, 0.0007], ["C", 0.1706, 0.6689, 0.0115], ["C", 0.3337, 0.0024, 0.0125], ["C", 0.1652, 0.1682, 0.0126], ["C", 0.3357, 0.5011, 0.0126], ["C", 0.5002, 0.8349, 0.0124], ["C", 0.4993, 0.3327, 0.013], ["C", 0.6701, 0.6694, 0.0116], ["C", 0.833, 0.0031, 0.0134], ["C", 0.6654, 0.1674, 0.0131], ["C", 0.8367, 0.5016, 0.012], ["C", 0.0011, 0.8373, 0.0114], ["C", 0.0004, 0.3348, 0.0125], ["Si", 0.1676, 0.6669, 0.0499], ["Si", 0.3333, 0.0002, 0.0505], ["Si", 0.1662, 0.1667, 0.0507], ["Si", 0.3335, 0.5003, 0.0506], ["Si", 0.4995, 0.8334, 0.0505], ["Si", 0.4994, 0.3328, 0.0509], ["Si", 0.6676, 0.6673, 0.0503], ["Si", 0.8334, 0.0005, 0.051], ["Si", 0.6663, 0.1665, 0.0509], ["Si", 0.8344, 0.5005, 0.0504], ["Si", 1.0, 0.834, 0.0501], ["Si", 0.0, 0.3338, 0.0505], ["C", 0.1667, 0.5, 0.0633], ["C", 0.3333, 0.8333, 0.0633], ["C", 0.1667, 1.0, 0.0633], ["C", 0.3333, 0.3333, 0.0633], ["C", 0.5, 0.6667, 0.0633], ["C", 0.5, 0.1667, 0.0633], ["C", 0.6667, 0.5, 0.0633], ["C", 0.8333, 0.8333, 0.0633], ["C", 0.6667, 1.0, 0.0633], ["C", 0.8333, 0.3333, 0.0633], ["C", 0.0, 0.6667, 0.0633], ["C", 0.0, 0.1667, 0.0633], ["Si", 0.1667, 0.5, 0.1014], ["Si", 0.3333, 0.8333, 0.1014], ["Si", 0.1667, 1.0, 0.1014], ["Si", 0.3333, 0.3333, 0.1014], ["Si", 0.5, 0.6667, 0.1014], ["Si", 0.5, 0.1667, 0.1014], ["Si", 0.6667, 0.5, 0.1014], ["Si", 0.8333, 0.8333, 0.1014], ["Si", 0.6667, 1.0, 0.1014], ["Si", 0.8333, 0.3333, 0.1014], ["Si", 0.0, 0.6667, 0.1014], ["Si", 0.0, 0.1667, 0.1014], ["C", 0.1667, 0.6667, 0.1141], ["C", 0.3333, 0.0, 0.1141], ["C", 0.1667, 0.1667, 0.1141], ["C", 0.3333, 0.5, 0.1141], ["C", 0.5, 0.8333, 0.1141], ["C", 0.5, 0.3333, 0.1141], ["C", 0.6667, 0.6667, 0.1141], ["C", 0.8333, 0.0, 0.1141], ["C", 0.6667, 0.1667, 0.1141], ["C", 0.8333, 0.5, 0.1141], ["C", 0.0, 0.8333, 0.1141], ["C", 0.0, 0.3333, 0.1141], ["Si", 0.1667, 0.6667, 0.1521], ["Si", 0.3333, 0.0, 0.1521], ["Si", 0.1667, 0.1667, 0.1521], ["Si", 0.3333, 0.5, 0.1521], ["Si", 0.5, 0.8333, 0.1521], ["Si", 0.5, 0.3333, 0.1521], ["Si", 0.6667, 0.6667, 0.1521], ["Si", 0.8333, 0.0, 0.1521], ["Si", 0.6667, 0.1667, 0.1521], ["Si", 0.8333, 0.5, 0.1521], ["Si", 0.0, 0.8333, 0.1521], ["Si", 0.0, 0.3333, 0.1521], ["C", 1.0, 0.5, 0.1647], ["C", 0.1667, 0.8333, 0.1647], ["C", 0.0, 0.0, 0.1647], ["C", 0.1667, 0.3333, 0.1647], ["C", 0.3333, 0.6667, 0.1647], ["C", 0.3333, 0.1667, 0.1647], ["C", 0.5, 0.5, 0.1647], ["C", 0.6667, 0.8333, 0.1647], ["C", 0.5, 1.0, 0.1647], ["C", 0.6667, 0.3333, 0.1647], ["C", 0.8333, 0.6667, 0.1647], ["C", 0.8333, 0.1667, 0.1647], ["Si", 1.0, 0.5, 0.2028], ["Si", 0.1667, 0.8333, 0.2028], ["Si", 0.0, 0.0, 0.2028], ["Si", 0.1667, 0.3333, 0.2028], ["Si", 0.3333, 0.6667, 0.2028], ["Si", 0.3333, 0.1667, 0.2028], ["Si", 0.5, 0.5, 0.2028], ["Si", 0.6667, 0.8333, 0.2028], ["Si", 0.5, 1.0, 0.2028], ["Si", 0.6667, 0.3333, 0.2028], ["Si", 0.8333, 0.6667, 0.2028], ["Si", 0.8333, 0.1667, 0.2028], ["C", 0.1667, 0.6667, 0.2155], ["C", 0.3333, 0.0, 0.2155], ["C", 0.1667, 0.1667, 0.2155], ["C", 0.3333, 0.5, 0.2155], ["C", 0.5, 0.8333, 0.2155], ["C", 0.5, 0.3333, 0.2155], ["C", 0.6667, 0.6667, 0.2155], ["C", 0.8333, 0.0, 0.2155], ["C", 0.6667, 0.1667, 0.2155], ["C", 0.8333, 0.5, 0.2155], ["C", 0.0, 0.8333, 0.2155], ["C", 0.0, 0.3333, 0.2155], ["H", 0.1667, 0.6667, 0.2371], ["H", 0.3333, 0.0, 0.2371], ["H", 0.1667, 0.1667, 0.2371], ["H", 0.3333, 0.5, 0.2371], ["H", 0.5, 0.8333, 0.2371], ["H", 0.5, 0.3333, 0.2371], ["H", 0.6667, 0.6667, 0.2371], ["H", 0.8333, 0.0, 0.2371], ["H", 0.6667, 0.1667, 0.2371], ["H", 0.8333, 0.5, 0.2371], ["H", 0.0, 0.8333, 0.2371], ["H", 0.0, 0.3333, 0.2371], ["O", 0.0174, 0.9313, 0.7284], ["O", 0.8243, 0.1648, 0.9677], ["Sc", 0.5823, 0.4459, 0.6721], ["Sr", 0.9376, 0.2558, 0.8105], ["Sr", 0.6528, 0.6022, 0.6129], ["O", 0.3493, 0.5283, 0.7579], ["Sr", 0.4888, 0.3907, 0.7373], ["O", 0.9888, 0.0256, 0.9664], ["Sr", 0.2629, 0.5985, 0.8516], ["Sc", 0.4945, 0.1724, 0.95], ["Sc", 0.8535, 0.362, 0.7407], ["Sr", 0.276, 0.2978, 0.6157], ["O", 0.62, 0.9747, 0.8764], ["O", 0.4568, 0.4963, 0.6501], ["O", 0.359, 0.139, 0.7725], ["O", 0.1536, 0.581, 0.6473], ["O", 0.8798, 0.5691, 0.7274], ["Sc", 0.275, 0.765, 0.6684], ["O", 0.7128, 0.7301, 0.7567], ["O", 0.5054, 0.9636, 0.789], ["O", 0.0116, 0.5023, 0.9657], ["O", 0.5125, 0.4978, 0.9675], ["O", 0.3586, 0.6807, 0.6932], ["O", 0.7856, 0.9829, 0.8076], ["Sr", 0.5315, 0.6462, 0.7935], ["O", 0.5352, 0.1647, 0.912], ["Sr", 0.2271, 0.0782, 0.6927], ["O", 0.1786, 0.7629, 0.8467], ["O", 0.9895, 0.9989, 0.5866], ["O", 0.6234, 0.5887, 0.7012], ["O", 0.9864, 0.4175, 0.7717], ["O", 0.6601, 0.3287, 0.968], ["O", 0.731, 0.8883, 0.7069], ["O", 0.0745, 0.3176, 0.854], ["Sc", 0.0293, 0.723, 0.8742], ["O", 0.8814, 0.2439, 0.9158], ["O", 0.2276, 0.247, 0.7294], ["Sc", 0.0581, 0.3668, 0.8923], ["O", 0.6559, 0.3222, 0.5871], ["O", 0.8272, 0.165, 0.5865], ["O", 0.8401, 0.6629, 0.9652], ["O", 0.9367, 0.8474, 0.8626], ["O", 0.6151, 0.666, 0.9149], ["O", 0.1663, 0.3382, 0.9673], ["Sr", 0.8347, 0.4501, 0.9351], ["Sr", 0.5926, 0.1019, 0.6903], ["Sr", 0.6553, 0.9959, 0.9325], ["Sr", 0.8208, 0.0075, 0.7549], ["O", 0.1726, 0.8445, 0.9665], ["O", 0.3536, 0.6609, 0.9656], ["Sr", 0.8433, 0.583, 0.7764], ["O", 0.4919, 0.2615, 0.6928], ["Sr", 0.4813, 0.7629, 0.733], ["O", 0.1828, 0.8254, 0.5864], ["Sr", 0.6693, 0.7784, 0.8726], ["O", 0.1266, 0.2229, 0.9112], ["O", 0.6846, 0.567, 0.8122], ["Sc", 0.5228, 0.0971, 0.758], ["Sr", 0.8839, 0.8307, 0.8154], ["O", 0.4008, 0.9516, 0.7298], ["Sr", 0.3859, 0.9797, 0.8768], ["O", 0.0317, 0.3824, 0.7176], ["Sr", 0.2265, 0.4264, 0.6798], ["Sr", 0.0211, 0.837, 0.6163], ["O", 0.4651, 0.4851, 0.5843], ["Sr", 0.9363, 0.508, 0.6792], ["Sc", 0.6145, 0.9729, 0.8239], ["Sr", 0.9052, 0.087, 0.6742], ["Sc", 0.9983, 0.2028, 0.9465], ["Sr", 0.246, 0.6359, 0.6012], ["O", 0.8495, 0.6755, 0.5855], ["O", 0.1648, 0.848, 0.9021], ["Sc", 0.1474, 0.3677, 0.7495], ["O", 0.0642, 0.8679, 0.7815], ["O", 0.7544, 0.5063, 0.6491], ["Sc", 0.6723, 0.6786, 0.952], ["O", 0.1275, 0.803, 0.6835], ["O", 0.5008, 0.751, 0.8339], ["Sr", 0.3486, 0.4607, 0.9326], ["O", 0.3251, 0.168, 0.9666], ["O", 0.1652, 0.3693, 0.5851], ["O", 0.7144, 0.1438, 0.7373], ["O", 0.6548, 0.8103, 0.5845], ["Sr", 0.1329, 0.7776, 0.7319], ["O", 0.6742, 0.8481, 0.9674], ["O", 0.4496, 0.9305, 0.6531], ["Sr", 0.7301, 0.2384, 0.8771], ["Sr", 0.2708, 0.9323, 0.8084], ["Sr", 0.1988, 0.6876, 0.9371], ["Sc", 0.7998, 0.7494, 0.7206], ["Sr", 0.5829, 0.756, 0.6672], ["O", 0.6942, 0.1905, 0.8296], ["Sr", 0.1338, 0.9874, 0.9369], ["O", 0.339, 0.1205, 0.8436], ["O", 0.8147, 0.245, 0.6636], ["O", 0.1498, 0.186, 0.66], ["Sr", 0.5478, 0.2924, 0.8125], ["Sr", 0.4793, 0.0982, 0.6137], ["O", 0.5002, 0.0079, 0.9667], ["Sc", 0.154, 0.0768, 0.7589], ["O", 0.0582, 0.1818, 0.7743], ["O", 0.2412, 0.5465, 0.8992], ["O", 0.6605, 0.334, 0.7638], ["O", 0.3262, 0.1517, 0.5868], ["Sc", 0.8071, 0.9822, 0.6022], ["O", 0.01, 0.5143, 0.5846], ["O", 0.8014, 0.8967, 0.6378], ["Sr", 0.1333, 0.1194, 0.8659], ["O", 0.9485, 0.5106, 0.887], ["O", 0.4978, 0.9584, 0.5836], ["Sr", 0.8511, 0.3661, 0.6172]]}, "definitions": "The barrier for holes is the channel's valence edge less the insulator's, and that for electrons is the insulator's conduction edge less the channel's. By our own rule, the glass's valence edge passes over one filled level for every 20 anions, which in oxides usually puts it 0.2 to 0.7 eV under the highest, and with nitrogen can put it further. Its conduction edge passes over up to as many empty levels that are spread over fewer than ten atoms.", "run_times": ["r²SCAN and HSE06 on the channel's crystal (8 atoms): 8 s on 16 vCPUs (Intel Xeon).", "melt, quench and vibrations of the glass with PET-MAD, 6 runs (101 atoms): 1,729 to 1,789 s each on 4 vCPUs (AMD EPYC).", "r²SCAN relaxation of the glass in the DFT code, 6 runs (101 atoms): 144 to 519 s each on 16 vCPUs (AMD EPYC, Intel Xeon).", "levels of the glass in the DFT code, once with HSE06 and twice with dielectric-dependent PBE0, 6 runs (101 atoms): 299 to 810 s each on 16 vCPUs (AMD EPYC, Intel Xeon).", "melt and quench of the insulator on the channel with PET-MAD, 10 runs (279 atoms): 1,372 to 1,769 s each on 16 vCPUs (AMD EPYC).", "r²SCAN relaxation of the stack in the DFT code, 10 runs (375 atoms): 233 to 799 s each on 16 vCPUs (Intel Xeon)."]}